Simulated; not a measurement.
{"formula": "TlInS2", "space_group": "C2/c", "property": "refractive index and optical absorption", "method": {"name": "r²SCAN+rVV10 by independent particles, moved to HSE06's gap, without excitons, local fields, phonons or spin–orbit coupling", "program": "dft", "known_error": "In our tests on 54 crystals with direct gaps over 1.2 eV, it missed the refractive index measured below the gap by 3% on average, while Abbe numbers were about a quarter too high, and absorption near the edge was often only half the measured."}, "notes": ["If p, d or f levels of Tl form a band edge, spin–orbit coupling mixes them, which can shrink the spread between polarisations.", "The onsets share the error of HSE06's gap. In our tests on 150 semiconductors to which it gave 1 to 4 eV, HSE06 missed the measured gap by 0.3 eV on average, and was up to about 1 eV too narrow in ionic ones.", "The remaining notes are on the crystal's structure and ground state.", "The gap in r²SCAN+rVV10 is typically 20 to 30% too narrow, by our tests."], "caution": "Some of these results are doubtful; see the notes after them.", "values": {"refractive_index_at_long_wavelengths": 2.58, "electronic_permittivity": 6.65, "refractive_index_at_589_nm": 2.84, "refractive_index_at_589_nm_by_polarisation": {"nearly perpendicular to the bc plane": 2.74, "along b": 2.78, "at 8° from c": 2.99}, "birefringence_at_long_wavelengths": 0.134, "birefringence_at_589_nm": 0.252, "abbe_number": null, "onset_of_direct_absorption_at_1_per_μm_eV": 2.29, "onset_above_band_gap_eV": 0.13, "onset_of_direct_absorption_at_10_per_μm_eV": 3.2, "direct_absorption_at_589_nm_per_μm": 0, "efficiency_of_an_ideal_solar_cell_0.5_μm_thick_by_direct_absorption_percent": 15.2}, "measured": ["Measured: electronic permittivity 6.55 (in the basal plane, 300 K, Wemple-DiDomenico fit to the visible and near-infrared index).", "Measured: refractive index 2.7 (at 700 nm, in the basal plane, 300 K, reflection and transmission).", "Measured: refractive index 2.56 (in the basal plane, 300 K, Wemple-DiDomenico fit to the index from reflection and transmission).", "Measured: refractive index 2.58 (at 1100 nm, in the basal plane, 300 K, reflection and transmission)."], "structure": {"cell": {"a": 10.951, "b": 10.943, "c": 15.078, "beta": 107.16}, "sites": [["Tl", "8f", 0.0676, 0.2351, 0.3817], ["Tl", "8f", 0.1907, 0.487, 0.122], ["In", "8f", 0.0863, 0.1537, 0.6522], ["In", "8f", 0.1648, 0.399, 0.8574], ["S", "4e", 0, 0.4697, 0.25], ["S", "4e", 0, 0.9831, 0.25], ["S", "8f", 0.0598, 0.2923, 0.9577], ["S", "8f", 0.1881, 0.0498, 0.5476], ["S", "8f", 0.2365, 0.2311, 0.2354]], "relaxed_in": "r²SCAN+rVV10", "starting_structure": "a calculated one from the Materials Project"}, "ground_state": {"method": "r²SCAN+rVV10", "program": "dft", "energy_above_hull_meV_per_atom": 35, "magnetic_order": "none"}, "notes_on_the_results": {"notes": ["Every transition is moved up by 0.38 eV, which makes the least direct gap 2.15 eV, as in HSE06. That is also its band gap.", "The transition across r²SCAN+rVV10's least direct gap, at Γ, is allowed: its Kane energy 2|p|²/m is 2.41 eV, as a mean over polarisations.", "Some polarisation reaches 1 per μm at 2.17 eV, and at 2.86 eV all of them do, a spread of 0.69 eV. The first polarisation lies along c and the last nearly perpendicular to the bc plane, 83° apart.", "Up to 9 eV, the mean ε₂, smoothed by 0.1 eV, has a peak of 11 at 5.2 eV.", "The mean index rises by 0.2157 from 656 to 486 nm, for an Abbe number of 8.5, which doesn't count, since the crystal absorbs at or near those wavelengths.", "Sunlight (AM1.5G) offers 11.4 mA/cm² above the band gap of 2.15 eV, of which a film 500 nm thick on a mirror, with no reflection at its front, absorbs 8.9. With only the radiative loss of a perfect absorber with that gap, a film's efficiency would be 15.2%.", "Spin–orbit coupling, which is left out, narrows the least direct gap by 0.10 eV, and may move the onsets by as much. The absorption at 589 nm could then be much stronger.", "The remaining notes are on the crystal's structure and ground state.", "The crystal's relaxation moved far from the starting structure.", "The crystal lies 35 meV per atom above another structure of this formula, a measured one (COD 7222901) in space group P6_3/mmc."]}, "run_times": {"this_property": ["HSE06 single point with band energies (32 atoms, 9 k-points, bands at 6 k-points): 36 s on 32 vCPUs (AMD EPYC).", "r²SCAN+rVV10 single point with independent-particle optics (32 atoms, 24 k-points, 12-point k-mesh for the optics, 306 bands, k·p interpolation between the k-points): 41 s on 16 vCPUs (AMD EPYC).", "r²SCAN+rVV10 single point with independent-particle optics (32 atoms, 24 k-points, 1 k-point for the optics, 57 empty bands): 22 s on 16 vCPUs (AMD EPYC).", "Together these used 36 vCPU-minutes."]}}